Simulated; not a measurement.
{"formula": "YMnNiSi2", "space_group": "I-4m2", "property": "Bader charges", "method": {"name": "r²SCAN, with Bader's analysis of the density", "program": "our DFT code", "known_error": "In our tests on over 100 crystals, our DFT code's and VASP's mean charges of an element differed by 0.01 e in the median, and by about 0.3 e at most, in perchlorates, where our DFT code's match a calculation with all the electrons."}, "notes": ["A Bader charge is not an oxidation state: in a salt it's usually smaller, and in an alloy it also counts how the atoms share the space.", "Our own script averages the atoms' charges, and gives any maximum of the density on a bond between two like atoms of a non-metal or metalloid to those atoms.", "Electrons between the atoms, as in an electride, count as an atom's unless the density has a maximum there.", "The remaining notes are on the crystal's structure and ground state.", "r²SCAN can give a metal moments that are too large, or that the real one lacks, and can choose the wrong order."], "structure": {"cell": {"a": 3.963, "c": 10.072}, "sites": [["Y", "2a", 0, 0, 0], ["Mn", "2c", 0, 0.5, 0.25], ["Ni", "2d", 0, 0.5, 0.75], ["Si", "4e", 0, 0, 0.3815]], "relaxed_in": "r²SCAN", "starting_structure": "a calculated one from the Open Quantum Materials Database"}, "values": {"mean_charges_e": {"Y": 1.7, "Mn": 0.36, "Ni": -0.51, "Si": -0.78}, "mean_basin_volumes_Å3": {"Y": 14.8, "Mn": 12.8, "Ni": 14.7, "Si": 18.4}}, "ground_state": {"method": "r²SCAN", "program": "our DFT code", "energy_above_hull_meV_per_atom": 13, "magnetic_order": "ferromagnetic"}, "run_times": {"this_property": ["Our DFT code, r²SCAN single point with Bader charges (5 atoms, 2,304 k-points, spin-polarised): 46 s on 4 vCPUs (AMD EPYC)."]}}